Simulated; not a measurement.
{"formula": "GdYPBr2", "space_group": "P3m1", "property": "orbital make-up of the electronic states", "method": {"name": "r²SCAN+rVV10, with Löwdin's projections of the states", "program": "our DFT code", "known_error": "In our tests on 61 crystals, our DFT code and VASP agreed within 0.05 eV on a centre and 1 point on a share nine times in ten, but another choice of orbitals often changes a share by 10 to 60% of itself, and typically moves a centre by 0.1 eV, or by 0.3 for an early metal's d and 0.7 for a metal's p."}, "notes": ["Our DFT code projects the states on free atoms' orbitals, made orthogonal by Löwdin's method, and our own script averages over energy, so counts and shares are approximate.", "A shell's centre is the mean energy of the middle 80% of its filled states, over all its element's atoms, and its marks are the means around their 10% and 90% points. Its count includes its share of the bonds, so a formally empty shell has one too.", "r²SCAN puts Gd's filled 4f states about 3 eV too high, and its empty ones too low.", "Energies are from the Fermi level, and states are counted down to −12 eV, or −17 for Gd 5d, Y 4d, P 3p and Br 4p. A shell may have gaps between its marks, so its centre is a mean and needn't be a level. Weight in a distant band can pull a mark far out, and the centre too.", "Densities of states are of both spins, and are converged to about 5%, except beside narrow peaks and in dips. Those at the Fermi level are averaged over about 0.1 eV, so beside a steep edge they take in its tail.", "The rest of the states lies in shells that aren't named, such as most elements' outer s, or in no orbital, as between the atoms. Most metals' empty p shells aren't projected on, so their neighbours' counts and shares take in part of that weight.", "The d shells of Gd and Y are wide enough to take in part of the neighbours' states, so their weight in the filled states and at the Fermi level can be too high.", "These states are calculated without spin–orbit coupling, which would split Br 4p and Gd 4f.", "The remaining notes are on the crystal's structure and ground state.", "Without a U, r²SCAN+rVV10 can turn an insulating oxide or halide with moments into a metal."], "caution": "The crystal's structure or ground state is in some doubt; see the notes after the results.", "values": {"filled_shells": {"Gd 5d": {"electrons_per_atom": 2.0, "centre_eV": null, "lower_mark_eV": null, "upper_mark_eV": -0.4}, "Gd 4f": {"electrons_per_atom": 7.1, "centre_eV": -5.92, "lower_mark_eV": -6.0, "upper_mark_eV": -5.8}, "Y 4d": {"electrons_per_atom": 1.9, "centre_eV": -3.65, "lower_mark_eV": null, "upper_mark_eV": -0.4}, "P 3p": {"electrons_per_atom": 3.9, "centre_eV": -3.3, "lower_mark_eV": -4.7, "upper_mark_eV": -2.7}, "Br 4p": {"electrons_per_atom": 5.3, "centre_eV": -4.97, "lower_mark_eV": -5.9, "upper_mark_eV": -4.0}}, "states_at_the_fermi_level_per_eV_per_atom": 0.24, "mean_states_per_eV_per_atom_in_ranges_from_the_fermi_level": {"−1.5 to 0 eV": 0.13, "−0.3 to 0 eV": 0.26, "0 to 0.3 eV": 0.3, "0 to 1.5 eV": 1.16}, "shares_at_the_fermi_level_percent": {"Gd 5d": 42, "Y 4d": 38, "Br 4p": 6, "Gd 4f": 5, "P 3p": 4, "the rest": 4}, "states_at_the_fermi_level_per_eV_per_atom_of_its_element": {"Gd 5d": 0.51, "Gd 4f": 0.065, "Y 4d": 0.47, "P 3p": 0.047, "Br 4p": 0.038}}, "structure": {"cell": {"a": 4.005, "c": 9.841}, "sites": [["Gd", "1a", 0, 0, 0], ["Y", "1b", "1/3", "2/3", 0.3117], ["P", "1c", "2/3", "1/3", 0.1582], ["Br", "1a", 0, 0, 0.4946], ["Br", "1b", "1/3", "2/3", 0.814]], "relaxed_in": "r²SCAN+rVV10", "starting_structure": "a calculated one from the Open Quantum Materials Database"}, "ground_state": {"method": "r²SCAN+rVV10", "program": "our DFT code", "energy_above_hull_meV_per_atom": 0, "magnetic_order": "antiferromagnetic"}, "notes_on_the_results": {"notes": ["Part of Gd 5d lies far down, among the s bands, which pull its lower mark down to −10.1 eV, and can pull its centre too, which comes out at −3.85 eV, so neither is given as a value.", "Part of Y 4d lies far down, among the s bands, which pull its lower mark down to −8.5 eV, so that isn't given as a value.", "Within 1.5 eV of the Fermi level the density of states, per eV and atom and averaged over about 0.1 eV, is highest (4.70) at +1.20 eV. It stays above half of that from +1.07 to +1.33 eV. Unaveraged, it is under 0.002, as in a gap or a very light band, from about −2.31 to −0.96 eV.", "The remaining notes are on the crystal's structure and ground state.", "The crystal's relaxation moved far from the starting structure.", "A non-collinear magnetic order, of which none was calculated, is likely to be lower.", "r²SCAN+rVV10 can choose the wrong magnetic order in a metal."]}, "run_times": {"this_property": ["Our DFT code, r²SCAN+rVV10 single point with density of states (20 atoms, 5×5×5 k-mesh, 810-point k-mesh for the density of states, spin-polarised): 6.3 min on 16 vCPUs (Intel Xeon)."]}}